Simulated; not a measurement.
{"formula": "CaTi4Ir5", "space_group": "P4/mmm", "property": "relaxed structure and formation energy", "method": {"name": "r²SCAN", "program": "dft", "known_error": "On alloys and other crystals with few anions or none in our tests, it missed measured formation enthalpies by 0.05 eV per atom and volumes by 1.5% on average. Its competing phases and elements may have used any of our builds. Put on one zero, their energies agreed within 0.13 meV per atom in nine of ten, but about one magnetic run in fifty ended in another state."}, "notes": ["A learned potential took the relaxation's first steps, and DFT finished it. No distortion of lower symmetry was looked for, except any that an order of spins or orbitals brings, so the crystal may be unstable against one.", "The values with spin–orbit coupling rest on a further run, with no atom moved. All the others leave it out.", "The hull is built from a list of measured and predicted phases of these elements, in the same method. Most of those were relaxed by a learned potential and then loosely by DFT, which in a few left the potential's cell as it was.", "In our tests the cohesive energies of 22 transition metals missed by 0.4 eV per atom on average, and a compound carries its elements' errors in proportion.", "The states at the Fermi level are averaged over about 0.1 eV.", "A label such as Ti1 counts that element's sites, in the structure's order.", "The formation energy is relative to fcc Ca, ω-Ti (lower in r²SCAN than its usual form) and fcc Ir.", "Our list of phases has no other structure of this formula, so none was compared."], "values": {"formation_energy_eV_per_atom": -0.847, "energy_above_hull_meV_per_atom": 22, "cohesive_energy_eV_per_atom": 6.49, "band_gap_eV": 0.0, "states_at_fermi_level_per_eV_per_atom": 0.67, "unenhanced_sommerfeld_coefficient_mJ_per_K2_per_mol_of_atoms": 1.58, "density_g_per_cm3": 12.54, "volume_Å3_per_atom": 15.79, "magnetic_order": "none", "formation_energy_with_spin_orbit_eV_per_atom": -0.837, "band_gap_with_spin_orbit_eV": 0.0, "states_at_fermi_level_with_spin_orbit_per_eV_per_atom": 0.68, "dimensions_of_bonding": 3, "is_polar": false, "nearest_neighbours_Å": {"Ti–Ir": 2.56, "Ca–Ca": 3.01}, "neighbours": {"Ca": "4 Ca at 3.01 Å and 8 Ir at 3.09 Å [cuboctahedron]", "Ti1": "8 Ir (4 at 2.56 and 4 at 2.76 Å) and 5 Ti (4 at 3.01 and 1 at 3.39 Å)", "Ti2": "8 Ir (4 at 2.68 and 4 at 2.71 Å) and 6 Ti (4 at 3.01, 1 at 3.37 and 1 at 3.39 Å)", "Ir1": "8 Ti at 2.71 Å and 4 Ir at 3.01 Å", "Ir2": "4 Ti at 2.56 Å, 4 Ir at 3.01 Å and 4 Ca at 3.09 Å", "Ir3": "8 Ti (4 at 2.68 and 4 at 2.76 Å) and 4 Ir at 3.01 Å"}, "shortest_distances_of_other_pairs_Å": {"Ca–Ti": 3.67}, "lowest_mixture_of_other_formulas": [{"formula": "CaTi2Ir3", "space_group": "P4/mmm", "share_of_atoms": 0.6, "formation_energy_eV_per_atom": -0.811, "structure_is_from": "Alexandria"}, {"formula": "TiIr", "space_group": "Cmmm", "share_of_atoms": 0.4, "formation_energy_eV_per_atom": -0.957, "structure_is_from": "OQMD"}], "energy_above_that_mixture_meV_per_atom": 22}, "structure": {"cell": {"a": 3.005, "c": 17.485}, "sites": [["Ca", "1a", 0, 0, 0], ["Ti", "2g", 0, 0, 0.21], ["Ti", "2g", 0, 0, 0.4037], ["Ir", "1d", 0.5, 0.5, 0.5], ["Ir", "2h", 0.5, 0.5, 0.1283], ["Ir", "2h", 0.5, 0.5, 0.3106]], "relaxed_in": "r²SCAN", "before_relaxation": {"source": "a calculated one from the Alexandria database", "space_group": "P4/mmm", "cell": {"a": 2.999, "c": 17.858}, "sites": [["Ca", "1a", 0, 0, 0], ["Ti", "2g", 0, 0, 0.2103], ["Ti", "2g", 0, 0, 0.4036], ["Ir", "1d", 0.5, 0.5, 0.5], ["Ir", "2h", 0.5, 0.5, 0.1278], ["Ir", "2h", 0.5, 0.5, 0.3101]]}}, "notes_on_the_results": {"notes": ["No lower state came from starting with parallel or opposed spins. The first, coarse run had moments, which died in the relaxation."]}, "run_times": {"relaxation_and_ground_state": ["The learned potential PET-MAD, first guess at the structure, which DFT may not use (10 atoms): 13 s on 4 vCPUs (AMD EPYC).", "r²SCAN single point, 10 runs (10 atoms): from 10 s (200 k-points, light settings) to 33 s (196 k-points, spin-polarised, light settings) on 4 vCPUs (AMD EPYC), summing to 2.9 min.", "r²SCAN single point, 4 runs (20 atoms, spin-polarised, light settings): from 9 s (121 k-points) to 18 s (144 k-points) on 16 vCPUs (AMD EPYC), summing to 50 s.", "r²SCAN relaxation, 3 runs (10 atoms): from 14 s (512 k-points, 4 steps) to 28 s (288 k-points, spin-polarised, 7 steps) on 16 vCPUs (AMD EPYC), summing to 65 s.", "r²SCAN single point with band energies (10 atoms, 324 k-points, bands at 155 k-points): 10 s on 16 vCPUs (AMD EPYC).", "r²SCAN single point with density of states (10 atoms, 162 k-points, 1,296-point k-mesh for the density of states): 30 s on 4 vCPUs (AMD EPYC).", "r²SCAN+SOC single point with density of states (10 atoms, 162 k-points, 1,296-point k-mesh for the density of states): 30 s on 16 vCPUs (AMD EPYC).", "Together these used 56 vCPU-minutes."]}}